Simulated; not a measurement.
{"formula": "Sr2BiF", "space_group": "Cmce", "property": "Bader charges", "method": {"name": "r²SCAN+rVV10, with Bader's analysis of the density", "program": "our DFT code", "known_error": "In our tests on over 100 crystals, our DFT code's and VASP's mean charges of an element differed by 0.01 e in the median, and by about 0.3 e at most, in perchlorates, where our DFT code's match a calculation with all the electrons."}, "notes": ["A Bader charge is not an oxidation state: in a salt it's usually smaller, and in an alloy it also counts how the atoms share the space.", "Our own script averages the atoms' charges, and gives any maximum of the density on a bond between two like atoms of a non-metal or metalloid to those atoms.", "The values leave out spin–orbit coupling.", "The remaining notes are on the crystal's structure and ground state.", "Without spin–orbit coupling, the gap in r²SCAN+rVV10 of a compound of Pb, Bi or Po can be far wider than the real one, as it is in PbTe and Bi₂Te₃.", "With spin–orbit coupling a gap in r²SCAN+rVV10 is usually too narrow, so it needn't be nearer the real one than the gap without."], "values": {"mean_charges_e": {"Sr": 1.45, "Bi": -1.99, "F": -0.9}, "mean_basin_volumes_Å3": {"Sr": 21.1, "Bi": 62.8, "F": 17.0}}, "structure": {"cell": {"a": 7.237, "b": 14.183, "c": 9.511}, "sites": [["Sr", "8e", 0.25, 0.148, 0.25], ["Sr", "8f", 0, 0.1166, 0.609], ["Bi", "8f", 0, 0.1651, 0.9413], ["F", "8f", 0, 0.0569, 0.3632]], "relaxed_in": "r²SCAN+rVV10", "starting_structure": "a calculated one from the Alexandria database"}, "ground_state": {"method": "r²SCAN+rVV10", "program": "our DFT code", "energy_above_hull_meV_per_atom": 99, "magnetic_order": "none"}, "run_times": {"this_property": ["Our DFT code, r²SCAN+rVV10 single point with Bader charges (16 atoms, 90 k-points): 16 s on 16 vCPUs (AMD EPYC)."]}}